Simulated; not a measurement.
{"formula": "SrPtIn", "space_group": "Pnma", "property": "Raman spectrum", "method": {"name": "harmonic modes at Γ, from force constants by perturbation theory in r²SCAN", "program": "The DFT code, with our own scripts for the modes and their symmetries", "known_error": "In our tests on 8 metals, half of 23 measured Raman lines were met within 2.1%, but three were 13 to 15% off."}, "notes": ["The lines' areas aren't calculated.", "The k-points can move a metal's low modes far: in our tests a denser mesh raised one by half in one metal, and made a large imaginary one real in another.", "The values leave out spin–orbit coupling."], "caution": "Some of these results are doubtful; see the notes after them.", "structure": {"cell": {"a": 7.623, "b": 4.53, "c": 8.514}, "sites": [["Sr", "4c", 0.0304, 0.25, 0.1786], ["Pt", "4c", 0.2784, 0.25, 0.8795], ["In", "4c", 0.1463, 0.25, 0.5654]], "relaxed_in": "r²SCAN", "starting_structure": "a calculated one from the Materials Project"}, "values": {"lines_allowed_by_symmetry": 18, "strongest_line_cm-1": null, "strongest_line_percent_of_area": null, "strongest_line_efficiency_1e-9_per_cm_per_sr": null, "total_efficiency_1e-9_per_cm_per_sr": null, "lines": [{"frequency_cm-1": 52, "symmetry": "Ag", "kinetic_energy_and_motion": "Pt 74%, In 19%"}, {"frequency_cm-1": 62, "symmetry": "B3g", "kinetic_energy_and_motion": "Pt 82%, In 18%"}, {"frequency_cm-1": 66, "symmetry": "Ag", "kinetic_energy_and_motion": "Pt 73%, Sr 16%"}, {"frequency_cm-1": 71, "symmetry": "B1g", "kinetic_energy_and_motion": "Pt 92%"}, {"frequency_cm-1": 80, "symmetry": "B2g", "kinetic_energy_and_motion": "Pt 86%"}, {"frequency_cm-1": 89, "symmetry": "B2g", "kinetic_energy_and_motion": "Pt 86%"}, {"frequency_cm-1": 92, "symmetry": "B1g", "kinetic_energy_and_motion": "Sr 59%, In 39%"}, {"frequency_cm-1": 95, "symmetry": "Ag", "kinetic_energy_and_motion": "Sr 50%, Pt 29%, In 20%"}, {"frequency_cm-1": 98, "symmetry": "B2g", "kinetic_energy_and_motion": "In 45%, Sr 33%, Pt 22%"}, {"frequency_cm-1": 110, "symmetry": "Ag", "kinetic_energy_and_motion": "Sr 58%, In 40%"}, {"frequency_cm-1": 114, "symmetry": "B3g", "kinetic_energy_and_motion": "Sr 79%, In 18%"}, {"frequency_cm-1": 117, "symmetry": "B2g", "kinetic_energy_and_motion": "In 91%"}, {"frequency_cm-1": 126, "symmetry": "Ag", "kinetic_energy_and_motion": "In 78%, Pt 18%"}, {"frequency_cm-1": 128, "symmetry": "B3g", "kinetic_energy_and_motion": "In 63%, Sr 21%, Pt 15%"}, {"frequency_cm-1": 136, "symmetry": "B2g", "kinetic_energy_and_motion": "Sr 86%"}, {"frequency_cm-1": 143, "symmetry": "B1g", "kinetic_energy_and_motion": "In 53%, Sr 41%"}, {"frequency_cm-1": 151, "symmetry": "Ag", "kinetic_energy_and_motion": "Sr 64%, In 33%"}, {"frequency_cm-1": 153, "symmetry": "B2g", "kinetic_energy_and_motion": "Sr 64%, In 36%"}], "optical_modes_by_where_symmetry_allows_them": {"Raman": "6Ag + 3B1g + 6B2g + 3B3g", "infrared": "5B1u + 2B2u + 5B3u", "neither Raman nor infrared": "3Au"}}, "ground_state": {"method": "r²SCAN", "program": "dft", "energy_above_hull_meV_per_atom": 0, "magnetic_order": "none"}, "notes_on_the_results": {"notes": ["In r²SCAN the crystal has no gap, so any laser would be in resonance.", "A separate calculation of its harmonic spectrum, by frozen waves, found no imaginary mode at its own wavevectors."]}, "run_times": {"this_property": ["r²SCAN DFPT Γ-point phonons with their ground state (12 atoms, 320 k-points): 21 min on 16 vCPUs (AMD EPYC)."]}}